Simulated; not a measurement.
{"formula": "Li2BaPH", "space_group": "Cmcm", "property": "band gap", "method": {"name": "HSE06, without phonons or spin–orbit coupling, but for the values that name the coupling", "program": "dft", "known_error": "In our tests on 150 semiconductors to which it gave 1 to 4 eV, HSE06 missed the measured gap by 0.3 eV on average, and was up to about 1 eV too narrow in ionic ones."}, "notes": ["Coordinates of k are in the reciprocal axes of the conventional cell."], "values": {"band_gap_eV": 1.93, "gap_type": "direct", "valence_top_at": "zone-boundary point k = (0, 1, 0)", "conduction_bottom_at": "zone-boundary point k = (0, 1, 0)", "least_direct_gap_eV": 1.93, "band_gap_with_spin_orbit_eV": 1.93}, "structure": {"cell": {"a": 4.284, "b": 11.548, "c": 7.193}, "sites": [["Li", "8f", 0, 0.1716, 0.0644], ["Ba", "4c", 0, 0.4346, 0.25], ["P", "4c", 0, 0.7141, 0.25], ["H", "4a", 0, 0, 0]], "relaxed_in": "r²SCAN", "starting_structure": "a calculated one from the Alexandria database"}, "ground_state": {"method": "r²SCAN", "program": "dft", "energy_above_hull_meV_per_atom": 0, "band_gap_eV": 1.64, "magnetic_order": "none"}, "notes_on_the_results": {"notes": ["Spin–orbit coupling doesn't change the gap in r²SCAN on this structure, and so is taken not to change HSE06's."]}, "run_times": {"this_property": ["HSE06 single point with band energies (10 atoms, 48 k-points, bands at 2 k-points): 9 s on 16 vCPUs (Intel Xeon).", "r²SCAN+SOC single point with band energies (10 atoms, 48 k-points, with a search for the band edges over many further k-points): 10 s on 16 vCPUs (Intel Xeon).", "Together these used 5.1 vCPU-minutes.", "Of these, the runs added for a study of the band edges with spin–orbit coupling (methods run: r²SCAN+SOC) used 2.7 vCPU-minutes.", "A calculation may also rest on runs that weren't added for it."]}}